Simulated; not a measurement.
{"formula": "Mg2Zn2In", "space_group": "P4/mbm", "property": "orbital make-up of the electronic states", "method": {"name": "r²SCAN, with Löwdin's projections of the states", "program": "our DFT code", "known_error": "In our tests on 61 crystals, our DFT code and VASP agreed within 0.05 eV on a centre and 1 point on a share nine times in ten, but another choice of orbitals often changes a share by 10 to 60% of itself, and typically moves a centre by 0.1 eV, or by 0.3 for an early metal's d and 0.7 for a metal's p."}, "notes": ["Our DFT code projects the states on free atoms' orbitals, made orthogonal by Löwdin's method, and our own script averages over energy, so counts and shares are approximate.", "A shell's centre is the mean energy of the middle 80% of its filled states, over all its element's atoms, and its marks are the means around their 10% and 90% points. Its count includes its share of the bonds, so a formally empty shell has one too.", "In our tests against measurement (in arXiv:1505.05245 and arXiv:2007.11150), r²SCAN put the d states of Zn and Cd 1.6 to 3.2 eV too high.", "Energies are from the Fermi level, and states are counted down to −17 eV. A shell may have gaps between its marks, so its centre is a mean and needn't be a level. Weight in a distant band can pull a mark far out, and the centre too.", "Densities of states are of both spins, and are converged to about 5%, except beside narrow peaks and in dips. Those at the Fermi level are averaged over about 0.1 eV, so beside a steep edge they take in its tail.", "These states are calculated without spin–orbit coupling, which would split In 5p."], "caution": "Some of these results are doubtful; see the notes after them.", "structure": {"cell": {"a": 6.875, "c": 4.127}, "sites": [["Mg", "4g", 0.1668, 0.6668, 0], ["Zn", "4h", 0.3734, 0.8734, 0.5], ["In", "2b", 0, 0, 0.5]], "relaxed_in": "r²SCAN", "starting_structure": "a calculated one from the Alexandria database"}, "values": {"filled_shells": {"Zn 3d": {"electrons_per_atom": 10.0, "centre_eV": -7.76, "lower_mark_eV": -8.1, "upper_mark_eV": -7.5}, "In 5s": {"electrons_per_atom": 1.6, "centre_eV": -5.92, "lower_mark_eV": -8.6, "upper_mark_eV": -2.1}, "In 5p": {"electrons_per_atom": 3.5, "centre_eV": -2.9, "lower_mark_eV": -6.6, "upper_mark_eV": -0.6}}, "states_at_the_fermi_level_per_eV_per_atom": 0.32, "mean_states_per_eV_per_atom_in_ranges_from_the_fermi_level": {"−1.5 to 0 eV": 0.34, "−0.3 to 0 eV": 0.34, "0 to 0.3 eV": 0.3, "0 to 1.5 eV": 0.32}, "shares_at_the_fermi_level_percent": {"In 5p": 32, "In 5s": 3, "Zn 3d": 1, "the rest": 65}, "states_at_the_fermi_level_per_eV_per_atom_of_its_element": {"Zn 3d": 0.007, "In 5s": 0.048, "In 5p": 0.51}}, "ground_state": {"method": "r²SCAN", "program": "our DFT code", "energy_above_hull_meV_per_atom": 78, "magnetic_order": "none"}, "notes_on_the_results": {"notes": ["Within 1.5 eV of the Fermi level the density of states, per eV and atom and averaged over about 0.1 eV, is highest (0.38) at −1.20 eV. Within 1.5 eV of the Fermi level it is lowest (0.29) at +0.25 eV.", "The rest of the states lies in shells that aren't named, such as most elements' outer s, or in no orbital, as between the atoms. At the Fermi level it is so large that the named shells are a poor description. Most metals' empty p shells aren't projected on, so their neighbours' counts and shares take in part of that weight."]}, "run_times": {"this_property": ["Our DFT code, r²SCAN single point with density of states (10 atoms, 225 k-points, 1,600-point k-mesh for the density of states): 30 s on 16 vCPUs (Intel Xeon)."]}}